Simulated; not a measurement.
{"series": "On amorphous ZrF₄, one Zr atom takes 4 of an anionic ligand in exchange for the surface's halide", "what_changes": "the ligand", "about": "These values are gathered from the members' own records, and the series may have further members that aren't given here. A pair of members is compared in the methods that have both. The methods disagree on it if two put it in opposite orders, each by more than any stated margin, and it's otherwise too close to tell if one is within that margin. Signs are counted likewise. A percentage is null where the mean size is within the margin. Agreement between methods doesn't show that they're right.", "quantities": [{"quantity": "the energy to take up the last ligand from its acid, in eV", "methods_and_checks": ["A model of a step in thermal atomic layer etching. Materials and reagents are varied systematically, so this pair needn't be a known or workable etch. Each value is the energy of its equation's right side less the left, so a large positive one is a very unfavourable step. What isn't in square brackets is a gas. Each gas is the one written molecule, though some would condense or form dimers, as those of Al and Ga do strongly. Plane-wave PAW DFT, with no zero-point terms. Learned potentials proposed the structures, r²SCAN+rVV10 converged them, and any other method is a single point on those. RPBE has no dispersion term, so can put a state that dispersion binds, as it does a large adsorbed molecule, far too high. This sort missed our check against the temperatures at which chlorosilanes and TiCl₄ begin to etch fluoride powders, which tests only an order. Over 17 cases, the energy of an atom's whole removal from one flat face in r²SCAN+rVV10 put 28 of 38 like pairs (74%) in the measured order, where the mark was 75% and chance gives 50%. Those cases rest on seven slabs, and no other ligand or sort of surface was tested. With two or more ligands on the atom, one search alone can miss a far lower form. "], "members": [{"member": "Br", "note": "[Zr with 3 Br] + HBr → [Zr with 4 Br] + HF. With 3 Br, the Zr atom has moved 2.6 Å from its site. With 4 Br, the Zr atom has moved 3.1 Å from its site, and is already partly removed. By a learned potential, the surface with 4 Br on its Zr atom and 4 F fewer is metastable by about 0.8 eV. Its own record lists a doubt.", "r²SCAN+rVV10": 0.68, "HSE06-D3(BJ)": 0.53, "rev-vdW-DF2": 0.67, "RPBE": 0.85, "ωB97M-V": 0.7}, {"member": "CH₃", "note": "[Zr with 3 CH₃] + CH₄ → [Zr with 4 CH₃] + HF. With 3 CH₃, a form with a ligand on a neighbouring atom may lie lower. With 4 CH₃, a form with a ligand on a neighbouring atom may lie lower. With 4 CH₃, a ligand is mainly bonded to a neighbouring Zr atom. Its own record lists a doubt.", "r²SCAN+rVV10": 3.1, "HSE06-D3(BJ)": 2.93, "rev-vdW-DF2": 3.01, "RPBE": 3.22, "ωB97M-V": 3.11}, {"member": "Cl", "note": "[Zr with 3 Cl] + HCl → [Zr with 4 Cl] + HF. With 4 Cl, the Zr atom has moved 3.0 Å from its site, and is already partly removed. By a learned potential, the surface with 4 Cl on its Zr atom and 4 F fewer is metastable by about 0.3 eV. Its own record lists a doubt.", "r²SCAN+rVV10": 0.73, "HSE06-D3(BJ)": 0.38, "rev-vdW-DF2": 0.39, "ωB97M-V": 0.8}, {"member": "C₂H₅", "note": "[Zr with 3 C₂H₅] + C₂H₆ → [Zr with 4 C₂H₅] + HF. With 3 C₂H₅, a form with a ligand on a neighbouring atom may lie lower. With 4 C₂H₅, a form with a ligand on a neighbouring atom may lie lower. With 4 C₂H₅, a ligand is mainly bonded to a neighbouring Zr atom. Its own record lists a doubt.", "r²SCAN+rVV10": 3.08, "HSE06-D3(BJ)": 2.92, "rev-vdW-DF2": 2.96, "RPBE": 3.34, "ωB97M-V": 3.08}, {"member": "H", "note": "[Zr with 3 H] + H₂ → [Zr with 4 H] + HF. With 3 H, a form with a ligand on a neighbouring atom may lie lower. With 3 H, 1 H lies under the surface, and no way there was calculated. So that state's energy isn't that of binding on top. With 4 H, a form with a ligand on a neighbouring atom may lie lower. With 4 H, 2 H lie under the surface, and no way there was calculated. So that state's energy isn't that of binding on top. Its own record lists a doubt.", "r²SCAN+rVV10": 2.11, "HSE06-D3(BJ)": 1.93, "rev-vdW-DF2": 2.02, "RPBE": 2.01, "ωB97M-V": 2.06}, {"member": "I", "note": "[Zr with 3 I] + HI → [Zr with 4 I] + HF. With 3 I, a form with a ligand on a neighbouring atom may lie lower. With 3 I, the Zr atom has moved 2.6 Å from its site. With 4 I, the Zr atom has moved 2.7 Å from its site. With 4 I, a ligand is mainly bonded to a neighbouring Zr atom. Its own record lists a doubt.", "r²SCAN+rVV10": 0.74, "HSE06-D3(BJ)": 0.52, "rev-vdW-DF2": 0.73, "ωB97M-V": 0.75}, {"member": "NMe₂", "note": "[Zr with 3 NMe₂] + HNMe₂ → [Zr with 4 NMe₂] + HF. With 3 NMe₂, the Zr atom has moved 2.7 Å from its site. With 4 NMe₂, the Zr atom has moved 3.0 Å from its site. NMe₂ is dimethylamide. By a learned potential, the surface with 3 NMe₂ on its Zr atom and 3 F fewer is metastable by about 0.8 eV. Its own record lists a doubt.", "r²SCAN+rVV10": 1.72, "HSE06-D3(BJ)": 1.82, "rev-vdW-DF2": 1.84, "ωB97M-V": 1.68}, {"member": "OCH₃", "note": "[Zr with 3 OCH₃] + CH₃OH → [Zr with 4 OCH₃] + HF. By a learned potential, the surface with 4 OCH₃ on its Zr atom and 4 F fewer is metastable by about 0.7 eV. Its own record lists a doubt.", "r²SCAN+rVV10": 0.69, "HSE06-D3(BJ)": 0.73, "rev-vdW-DF2": 0.7, "RPBE": 1.22, "ωB97M-V": 0.66}, {"member": "acac", "note": "No reliable value was found."}, {"member": "hfac", "note": "[Zr with 3 hfac] + Hhfac → [Zr with 4 hfac] + HF. With 4 hfac, the Zr atom has moved 2.3 Å from its site, and is already partly removed. hfac is hexafluoroacetylacetonate. By a learned potential, the surface with 3 hfac on its Zr atom and 3 F fewer is metastable by about 0.6 eV. Its own record lists a doubt.", "HSE06-D3(BJ)": 0.9, "rev-vdW-DF2": 0.72, "RPBE": 0.79, "ωB97M-V": 1.03}]}, {"quantity": "the energy for the atom to leave with its ligands, in eV", "methods_and_checks": ["A model of a step in thermal atomic layer etching. Materials and reagents are varied systematically, so this pair needn't be a known or workable etch. Each value is the energy of its equation's right side less the left, so a large positive one is a very unfavourable step. What isn't in square brackets is a gas. Each gas is the one written molecule, though some would condense or form dimers, as those of Al and Ga do strongly. Plane-wave PAW DFT, with no zero-point terms. Learned potentials proposed the structures, r²SCAN+rVV10 converged them, and any other method is a single point on those. RPBE has no dispersion term, so can put a state that dispersion binds, as it does a large adsorbed molecule, far too high. This sort missed our check against the temperatures at which chlorosilanes and TiCl₄ begin to etch fluoride powders, which tests only an order. Over 17 cases, the energy of an atom's whole removal from one flat face in r²SCAN+rVV10 put 28 of 38 like pairs (74%) in the measured order, where the mark was 75% and chance gives 50%. Those cases rest on seven slabs, and no other ligand or sort of surface was tested. With two or more ligands on the atom, one search alone can miss a far lower form. "], "members": [{"member": "Br", "note": "[Zr with 4 Br] → [vacancy] + ZrBr₄. With 4 Br, the Zr atom has moved 3.1 Å from its site, and is already partly removed. By a learned potential, the surface with 4 Br on its Zr atom and 4 F fewer is metastable by about 0.8 eV. Its own record lists a doubt.", "r²SCAN+rVV10": 1.49, "HSE06-D3(BJ)": 1.6, "rev-vdW-DF2": 1.13, "ωB97M-V": 1.49}, {"member": "CH₃", "note": "[Zr with 4 CH₃] → [vacancy] + Zr(CH₃)₄. With 4 CH₃, a form with a ligand on a neighbouring atom may lie lower. With 4 CH₃, a ligand is mainly bonded to a neighbouring Zr atom. Its own record lists a doubt.", "r²SCAN+rVV10": 1.9, "HSE06-D3(BJ)": 1.9, "rev-vdW-DF2": 1.47, "RPBE": -0.08, "ωB97M-V": 1.82}, {"member": "Cl", "note": "[Zr with 4 Cl] → [vacancy] + ZrCl₄. With 4 Cl, the Zr atom has moved 3.0 Å from its site, and is already partly removed. By a learned potential, the surface with 4 Cl on its Zr atom and 4 F fewer is metastable by about 0.3 eV. Its own record lists a doubt.", "r²SCAN+rVV10": 1.61, "HSE06-D3(BJ)": 1.64, "rev-vdW-DF2": 1.27, "RPBE": 0.08, "ωB97M-V": 1.6}, {"member": "C₂H₅", "note": "[Zr with 4 C₂H₅] → [vacancy] + Zr(C₂H₅)₄. With 4 C₂H₅, a form with a ligand on a neighbouring atom may lie lower. With 4 C₂H₅, a ligand is mainly bonded to a neighbouring Zr atom. Its own record lists a doubt.", "r²SCAN+rVV10": 2.4, "HSE06-D3(BJ)": 2.36, "rev-vdW-DF2": 1.95, "ωB97M-V": 2.35}, {"member": "H", "note": "[Zr with 4 H] → [vacancy] + ZrH₄. With 4 H, a form with a ligand on a neighbouring atom may lie lower. With 4 H, 2 H lie under the surface, and no way there was calculated. So that state's energy isn't that of binding on top. Its own record lists a doubt.", "r²SCAN+rVV10": 4.4, "HSE06-D3(BJ)": 4.39, "rev-vdW-DF2": 4.08, "ωB97M-V": 4.13}, {"member": "I", "note": "[Zr with 4 I] → [vacancy] + ZrI₄. With 4 I, the Zr atom has moved 2.7 Å from its site. With 4 I, a ligand is mainly bonded to a neighbouring Zr atom. Its own record lists a doubt.", "r²SCAN+rVV10": 1.54, "HSE06-D3(BJ)": 1.79, "rev-vdW-DF2": 1.2, "ωB97M-V": 1.61}, {"member": "NMe₂", "note": "[Zr with 4 NMe₂] → [vacancy] + Zr(NMe₂)₄. With 4 NMe₂, the Zr atom has moved 3.0 Å from its site. Its own record lists a doubt.", "r²SCAN+rVV10": 2.96, "HSE06-D3(BJ)": 2.67, "rev-vdW-DF2": 2.25, "ωB97M-V": 3.02}, {"member": "OCH₃", "note": "[Zr with 4 OCH₃] → [vacancy] + Zr(OCH₃)₄. By a learned potential, the surface with 4 OCH₃ on its Zr atom and 4 F fewer is metastable by about 0.7 eV. Its own record lists a doubt.", "r²SCAN+rVV10": 3.67, "HSE06-D3(BJ)": 3.34, "rev-vdW-DF2": 3.05, "ωB97M-V": 3.62}, {"member": "acac", "note": "No reliable value was found."}, {"member": "hfac", "note": "[Zr with 4 hfac] → [vacancy] + Zr(hfac)₄. With 4 hfac, the Zr atom has moved 2.3 Å from its site, and is already partly removed. By a learned potential, the surface with 4 hfac on its Zr atom and 4 F fewer is metastable by about 0.3 eV. Its own record lists a doubt.", "r²SCAN+rVV10": 1.81, "ωB97M-V": 1.68}]}, {"quantity": "the energy of the whole removal from this site, in eV", "methods_and_checks": ["A model of a step in thermal atomic layer etching. Materials and reagents are varied systematically, so this pair needn't be a known or workable etch. Each value is the energy of its equation's right side less the left, so a large positive one is a very unfavourable step. What isn't in square brackets is a gas. Each gas is the one written molecule, though some would condense or form dimers, as those of Al and Ga do strongly. Plane-wave PAW DFT, with no zero-point terms. Learned potentials proposed the structures, r²SCAN+rVV10 converged them, and any other method is a single point on those. RPBE has no dispersion term, so can put a state that dispersion binds, as it does a large adsorbed molecule, far too high. This sort missed our check against the temperatures at which chlorosilanes and TiCl₄ begin to etch fluoride powders, which tests only an order. Over 17 cases, the energy of an atom's whole removal from one flat face in r²SCAN+rVV10 put 28 of 38 like pairs (74%) in the measured order, where the mark was 75% and chance gives 50%. Those cases rest on seven slabs, and no other ligand or sort of surface was tested. With two or more ligands on the atom, one search alone can miss a far lower form. "], "members": [{"member": "Br", "note": "[surface] + 4 HBr → [vacancy] + ZrBr₄ + 4 HF. Its own record lists a doubt.", "r²SCAN+rVV10": 3.67, "HSE06-D3(BJ)": 3.14, "rev-vdW-DF2": 3.24, "ωB97M-V": 3.82}, {"member": "CH₃", "note": "[surface] + 4 CH₄ → [vacancy] + Zr(CH₃)₄ + 4 HF. Its own record lists a doubt.", "r²SCAN+rVV10": 12.98, "HSE06-D3(BJ)": 12.25, "rev-vdW-DF2": 12.21, "RPBE": 11.11, "ωB97M-V": 12.81}, {"member": "Cl", "note": "[surface] + 4 HCl → [vacancy] + ZrCl₄ + 4 HF. Its own record lists a doubt.", "r²SCAN+rVV10": 3.76, "HSE06-D3(BJ)": 3.29, "rev-vdW-DF2": 3.28, "ωB97M-V": 3.85}, {"member": "C₂H₅", "note": "[surface] + 4 C₂H₆ → [vacancy] + Zr(C₂H₅)₄ + 4 HF. Its own record lists a doubt.", "r²SCAN+rVV10": 13.27, "HSE06-D3(BJ)": 12.58, "rev-vdW-DF2": 12.48, "RPBE": 11.69, "ωB97M-V": 13.16}, {"member": "H", "note": "[surface] + 4 H₂ → [vacancy] + ZrH₄ + 4 HF. Its own record lists a doubt.", "r²SCAN+rVV10": 12.66, "HSE06-D3(BJ)": 11.67, "rev-vdW-DF2": 11.95, "RPBE": 10.46, "ωB97M-V": 12.15}, {"member": "I", "note": "[surface] + 4 HI → [vacancy] + ZrI₄ + 4 HF. Its own record lists a doubt.", "r²SCAN+rVV10": 4.11, "HSE06-D3(BJ)": 3.47, "rev-vdW-DF2": 3.71, "ωB97M-V": 4.36}, {"member": "NMe₂", "note": "[surface] + 4 HNMe₂ → [vacancy] + Zr(NMe₂)₄ + 4 HF. Its own record lists a doubt.", "r²SCAN+rVV10": 7.89, "HSE06-D3(BJ)": 7.36, "rev-vdW-DF2": 7.09, "RPBE": 6.67, "ωB97M-V": 7.9}, {"member": "OCH₃", "note": "[surface] + 4 CH₃OH → [vacancy] + Zr(OCH₃)₄ + 4 HF. Its own record lists a doubt.", "r²SCAN+rVV10": 4.91, "HSE06-D3(BJ)": 4.47, "rev-vdW-DF2": 4.2, "ωB97M-V": 4.82}, {"member": "acac", "note": "[surface] + 4 Hacac → [vacancy] + Zr(acac)₄ + 4 HF. Its own record lists a doubt.", "HSE06-D3(BJ)": 2.91, "rev-vdW-DF2": 2.83, "ωB97M-V": 2.71}, {"member": "hfac", "note": "[surface] + 4 Hhfac → [vacancy] + Zr(hfac)₄ + 4 HF. Its own record lists a doubt.", "r²SCAN+rVV10": 2.37, "HSE06-D3(BJ)": 2.33, "rev-vdW-DF2": 2.19, "ωB97M-V": 2.18}]}]}